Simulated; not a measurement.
{"formula": "YGaTe3", "space_group": "Ama2", "property": "relaxed structure and formation energy", "method": {"name": "r²SCAN+rVV10", "program": "dft", "known_error": "On layered crystals in our tests, it missed measured formation enthalpies by 0.08 eV per atom and volumes by 1.9% on average. Its competing phases and elements may have used any of our builds. Put on one zero, their energies agreed within 0.13 meV per atom in nine of ten, but about one magnetic run in fifty ended in another state."}, "notes": ["A learned potential took the relaxation's first steps, and DFT finished it. No distortion of lower symmetry was looked for, except any that an order of spins or orbitals brings, so the crystal may be unstable against one.", "The values with spin–orbit coupling rest on a further run, with no atom moved. All the others leave it out.", "The hull is built from a list of measured and predicted phases of these elements, in the same method. Most of those were relaxed by a learned potential and then loosely by DFT, which in a few left the potential's cell as it was.", "In our tests the cohesive energies of 22 transition metals missed by 0.4 eV per atom on average, and a compound carries its elements' errors in proportion.", "A label such as Te1 counts that element's sites, in the structure's order.", "The formation energy is relative to hcp Y (ferromagnetic in r²SCAN+rVV10, unlike the real metal; the moments lower that metal by about 40 meV per Y atom), α-Ga and trigonal Te.", "Our list of phases has no other structure of this formula, so none was compared.", "Without spin–orbit coupling, a narrow gap in r²SCAN+rVV10 of a compound of Sb, Te, Hg or Tl can be too wide as well as too narrow.", "With spin–orbit coupling a gap in r²SCAN+rVV10 is usually too narrow, so it needn't be nearer the real one than the gap without."], "caution": "Some of these results are doubtful; see the notes after them.", "values": {"formation_energy_eV_per_atom": -0.979, "energy_above_hull_meV_per_atom": 55, "cohesive_energy_eV_per_atom": 3.96, "band_gap_eV": 0.66, "gap_is_direct": false, "least_direct_gap_eV": 0.77, "density_g_per_cm3": 5.04, "volume_Å3_per_atom": 35.64, "magnetic_order": "none", "formation_energy_with_spin_orbit_eV_per_atom": -0.971, "band_gap_with_spin_orbit_eV": 0.48, "least_direct_gap_with_spin_orbit_eV": 0.58, "dimensions_of_bonding": 2, "is_polar": true, "nearest_neighbours_Å": {"Ga–Te": 2.58, "Y–Te": 3.02}, "neighbours": {"Y": "6 Te (2 at 3.02, 2 at 3.08 and 2 at 3.10 Å) [YTe₆ octahedron, angles 86 to 98°]", "Ga": "4 Te (1 at 2.58 and 3 at 2.67 Å) [GaTe₄ tetrahedron, angles 105 to 125°]", "Te1": "2 Ga at 2.67 Å (106° apart) and 1 Y at 3.08 Å", "Te2": "1 Ga at 2.67 Å and 3 Y (1 at 3.08 and 2 at 3.10 Å)", "Te3": "1 Ga at 2.58 Å and 2 Y at 3.02 Å"}, "shortest_distances_of_other_pairs_Å": {"Y–Ga": 3.85}, "lowest_mixture_of_other_formulas": [{"formula": "Ga2Te3", "space_group": "Cc", "share_of_atoms": 0.5, "formation_energy_eV_per_atom": -0.382, "structure_is_from": "the Materials Project"}, {"formula": "Y2Te3", "space_group": "Fddd", "share_of_atoms": 0.5, "formation_energy_eV_per_atom": -1.685, "structure_is_from": "the Materials Project"}], "energy_above_that_mixture_meV_per_atom": 55}, "structure": {"cell": {"a": 4.266, "b": 23.641, "c": 7.068}, "sites": [["Y", "4b", 0.25, 0.168, 0], ["Ga", "4b", 0.25, 0.3784, 0.0747], ["Te", "4b", 0.25, 0.0687, 0.7189], ["Te", "4b", 0.25, 0.2769, 0.2401], ["Te", "4b", 0.25, 0.3959, 0.7139]], "relaxed_in": "r²SCAN+rVV10", "before_relaxation": {"source": "a guess, made by putting other elements into a known structure and scaling its cell", "space_group": "Ama2", "cell": {"a": 4.317, "b": 25.501, "c": 7.211}, "sites": [["Y", "4b", 0.25, 0.1727, 0], ["Ga", "4b", 0.25, 0.3716, 0.0809], ["Te", "4b", 0.25, 0.0784, 0.7228], ["Te", "4b", 0.25, 0.2763, 0.2402], ["Te", "4b", 0.25, 0.3841, 0.7197]]}}, "notes_on_the_results": {"notes": ["With a gap as narrow as this crystal's, r²SCAN+rVV10 can put the wrong valley lowest, as it does in Ge.", "In a separate calculation of its elastic constants at 0 K, a strain lowered the structure's energy, so it came out mechanically unstable. These values are for it undistorted.", "Through its 6 Te, Y shares edges with 2 Y and 2 Ga, and corners with 4 Y (Y–Te–Y 133°) and 3 Ga. Through its 4 Te, Ga shares edges with 2 Y, and corners with 3 Y and 2 Ga (Ga–Te–Ga 106°).", "The strongest bonds, judged by their lengths, form layers, and the shortest contact between those is Te–Te at 3.89 Å.", "No moments survive from a start with parallel spins.", "The band gap is indirect, from Γ to the zone-boundary point k = (0, 1, 0). At their nearest, the two edges' k-points lie 0.27 Å⁻¹ apart. The least direct gap lies at the zone-boundary point k = (0, 1, 0). Here k is in the reciprocal axes of the conventional cell."]}, "run_times": {"relaxation_and_ground_state": ["The learned potential PET-MAD, first guess at the structure, which DFT may not use (10 atoms): 11 s on 4 vCPUs (Intel Xeon).", "r²SCAN+rVV10 single point, 3 runs (10 atoms): from 15 s (36 k-points) to 37 s (144 k-points) on 4 vCPUs (AMD EPYC), summing to 82 s.", "r²SCAN+rVV10 relaxation, 2 runs (10 atoms): 14 s (112 k-points, 2 steps) and 22 s (48 k-points, 10 steps) on 16 vCPUs (AMD EPYC).", "r²SCAN+rVV10 single point with band energies (10 atoms, 60 k-points, bands at 91 k-points): 19 s on 16 vCPUs (AMD EPYC).", "r²SCAN+rVV10 single point with band energies (10 atoms, 60 k-points, bands at 8 k-points): 24 s on 4 vCPUs (AMD EPYC).", "r²SCAN+rVV10+SOC single point with band energies, 2 runs (10 atoms, 36 k-points): 18 s (bands at 10 k-points) and 28 s (with a search for the band edges over many further k-points) on 16 vCPUs (AMD EPYC).", "Together these used 35 vCPU-minutes."]}}